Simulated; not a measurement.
{"formula": "IrAuSn2", "space_group": "P-3m1", "property": "plasma frequency and Fermi velocity", "method": {"name": "r²SCAN", "program": "The DFT code and BoltzTraP2 26.3.1", "known_error": "In our tests on 28 metals, its plasma frequencies missed the measured ones by 13% in the median and were mostly too high, most of all in the magnets Fe and FeSn, at 1.7 and 2.6 times the measured."}, "notes": ["BoltzTraP2 interpolated the bands from 290 irreducible k-points. The sums over the Fermi surface are at 300 K, without spin–orbit coupling. The plasma frequency is Drude's, unscreened. All electrons are taken to have one mean free path λ, which isn't calculated. Correlations that make electrons heavier are left out."], "values": {"plasma_frequency_eV": 6.58, "rms_fermi_velocity_1e5_m_per_s": 9.54, "resistivity_times_mean_free_path_1e-16_ohm_m2": 11.0, "lowest_plasma_frequency_eV": 4.42, "highest_plasma_frequency_eV": 7.43, "resistivity_times_mean_free_path_along_best_axis_1e-16_ohm_m2": 8.75, "resistivity_times_mean_free_path_along_worst_axis_1e-16_ohm_m2": 23.3}, "structure": {"cell": {"a": 4.194, "c": 5.506}, "sites": [["Ir", "1a", 0, 0, 0], ["Au", "1b", 0, 0, 0.5], ["Sn", "2d", "1/3", "2/3", 0.2186]], "relaxed_in": "r²SCAN", "starting_structure": "a calculated one from the Open Quantum Materials Database"}, "ground_state": {"method": "r²SCAN", "program": "dft", "energy_above_hull_meV_per_atom": 4, "magnetic_order": "none"}, "notes_on_the_results": {"notes": ["The plasma frequency is 7.43 eV in the ab plane and 4.42 along c, with a root mean square of 6.58. On their own k-mesh, these sums have 0.38 states per eV and atom at the Fermi level.", "The resistivity times λ is 8.75 × 10⁻¹⁶ Ω m² in the ab plane and 23.3 along c, with a harmonic mean of 11.0."]}, "run_times": {"this_property": ["r²SCAN single point with band energies, 3 runs (4 atoms, 700 k-points): from 12 s (bands at 101 k-points) to 15 s (bands at 320 k-points) on 4 vCPUs (AMD EPYC), summing to 40 s.", "BoltzTraP2, band interpolation and Boltzmann transport, 2 runs (4 atoms, 4 bands): 10 s (101 irreducible k-points) and 10 s (290 irreducible k-points) on 4 vCPUs (AMD EPYC).", "Together these used 4.0 vCPU-minutes."]}}